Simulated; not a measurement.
{"formula": "ZnInGaO4", "space_group": "R3m", "property": "point defect", "of": {"defect": "Li on Zn's site"}, "method": {"name": "HSE06 supercell at one k-point, with the atoms relaxed from where r²SCAN left them after a search in PBEsol, and corrected for its size, with r²SCAN's changes of energy in a larger supercell of 175 atoms", "program": "VASP 6.6.1, with our DFT code for the band gap and the permittivities, and pydefect 0.10.1 for the correction", "known_error": "Only two deep acceptors' levels were checked, which were 0.06 and 0.13 eV deeper than measured; it binds localised holes less deeply than our study in r²SCAN, by up to 2 eV in the widest gaps; those tests had no larger supercell and no relaxation in the hybrid."}, "notes": ["Charges from +3 to −1 were calculated, in a supercell of 63 atoms whose images lie 9.9 Å apart. There, at one mean-value k-point, away from Γ, VASP relaxed 19 defect structures with PBEsol, and then, with r²SCAN, the best at each charge that the defect held. A relaxation stops, often at its first step in the second functional, once it is predicted to gain under 4 meV more in the first or 8 meV in the second, and that gain is counted. One that runs out of steps may have up to 50 meV left. The size correction (after Kumagai and Oba) uses a static permittivity of 9.4 to 13.0 by axis.", "Only the nearest neighbours are listed, so longer bonds may be left out.", "The remaining notes are on the crystal's structure and ground state.", "The gap of an oxide of Zn, Cd, In or tetravalent Sn in r²SCAN is often half the real one."], "caution": "Some of these results are doubtful; see the notes after them.", "structure": {"cell": {"a": 3.311, "c": 25.764}, "sites": [["Zn", "3a", 0, 0, 0], ["In", "3a", 0, 0, 0.2157], ["Ga", "3a", 0, 0, 0.4316], ["O", "3a", 0, 0, 0.0977], ["O", "3a", 0, 0, 0.3553], ["O", "3a", 0, 0, 0.5074], ["O", "3a", 0, 0, 0.9235]], "relaxed_in": "r²SCAN", "starting_structure": "a calculated one from the Materials Project"}, "values": {"host_band_gap_eV": 3.04, "stable_charges": null, "transition_levels": [{"charges": "+2/-1", "above_valence_band_eV": null, "below_conduction_band_eV": null}]}, "ground_state": {"method": "r²SCAN", "program": "our DFT code", "energy_above_hull_meV_per_atom": 22, "magnetic_order": "none"}, "notes_on_the_results": {"notes": ["VASP then relaxed the perfect cell and six of the defect's structures in HSE06, on the same lattice. The perfect cell's atoms moved by up to 0.02 Å, which gained 0.02 eV, and the defect's structures were given the same moves beforehand. The valence-band top is the perfect cell's highest level, moved by r²SCAN's step from its k-point to the true top. The gap of 3.04 eV is HSE06's by our DFT code on r²SCAN's structure, plus the 0.03 eV by which relaxing widened it at the cell's k-point.", "The study in r²SCAN has these doubts. The closed shell at a charge of +1 came out unstable beside a stable open one, from whose structure it wasn't started. So a lower form or spin of it may have been missed, and its energy and levels aren't settled. By this method a hole also traps itself in the perfect crystal, by perhaps 0.25 eV, so no more than the rest of its depth binds it to the defect. The hybrid started only from its structures, so a level beside a charge of +1 isn't settled here either.", "With r²SCAN, VASP also relaxed the states that are stable or nearly so in a larger supercell, of 175 atoms whose images lie 12.8 Å apart, and corrected them likewise. That changed their energies by −0.18 eV at +2, −0.10 eV at +1, +0.03 eV at 0 and −0.02 eV at −1. HSE06 wasn't run in that cell, and its energies at those charges are given the same changes.", "As the Fermi level rises through the gap, the defect's charge seems to go from +2 to −1. (+2/−1) isn't settled, and came out 0.75 eV above the valence-band top and 2.29 eV below the conduction-band bottom. It takes more than one electron at once (negative U), and there the charge +1 lies 0.06 eV higher and 0 lies 0.17 eV higher.", "Counting from the valence-band top, the study from r²SCAN's energies, in HSE06's gap of 3.01 eV on r²SCAN's structure, has (+2/0) unsettled at 0.55 eV; (0/−1) at 0.81 eV. That study's energy at a charge of 0 isn't plain r²SCAN's, whose self-interaction tends to spread a carrier. The trapped hole's energy is taken from its orbital, as calculated in the same structure without that carrier. Not all of that study's levels are settled.", "At a charge of −1, it has 4 O at 1.99 to 2.02 Å, where Zn had 4 O at 1.99 Å. At a charge of +2, with one unpaired electron and 93% of the atoms' spin on two O, it has 5 O at 1.86 to 2.00 Å, where Zn had 4 O at 1.99 Å, and lies 0.5 Å off the site, and one O atom has moved 1.1 Å off its site.", "The defect's own relaxation in HSE06 gained 0.09 eV at +2, 0.11 eV at +1, 0.06 eV at 0 and 0.01 eV at −1. With self-interaction taken out, the study in r²SCAN traps a hole 0.81 eV from the valence-band top, at a charge of 0. Methods can differ by half an eV or more on such a carrier, even on one structure.", "The following capture's numbers are only for information, and aren't settled, since one of its two states isn't counted as stable. At a charge of 0 the defect can capture an electron from the conduction-band bottom, which frees 2.46 eV. The atoms then move, by 2.9 amu^½ Å in mass-weighted distance, and give 1.30 eV to phonons, so the emission peaks at 1.17 eV. Of that relaxation, 0.30 eV is the correction for the cell's size, mostly for the ions' polarisation beyond it. The motion and its forces are only those within the cell. By the forces that set off that motion, the phonons' mean energy is 47 meV, and so the Huang–Rhys factor is 28. That makes the band 0.58 eV wide at half its height in the cold, and 0.68 eV at 300 K. The two states' parabolas cross 0.26 eV up, which is the classical barrier to capture without light. Any error in HSE06's gap passes into these energies. This capture is at the level (0/−1), 0.57 eV above the valence-band top and 2.46 eV below the conduction-band bottom. That isn't among the levels above, since the state at a charge of 0 misses being stable by 0.17 eV where it comes nearest. In that state, with one unpaired electron and 81% of the atoms' spin on one O, it has 3 O at 1.93 Å, where Zn had 4 O at 1.99 Å, and lies 0.3 Å off the site.", "These further numbers aren't settled. A state at a charge of +3 isn't counted, since a carrier is held only weakly or loosely, and a distortion that wasn't calculated might trap it. If it is counted, then by HSE06's own states, at +3, +2, +1, 0 and −1, the uncounted state at a charge of +3 misses being stable by 0.68 eV. The energy of so spread a hole depends on the cell. At its one k-point, the perfect crystal's highest filled level lies 0.14 eV below the valence-band top, and the hole gains up to 0.18 eV by exchange with itself.", "HSE06 often makes so wide a gap too narrow, by a few tenths of an eV or, in the widest, by over 2 eV, so levels may lie further from one edge or both than is given, and one just inside the true gap may be missed."]}, "run_times": {"this_property": ["Our DFT code, r²SCAN single point (7 atoms, 121 k-points): 4 s on 4 vCPUs (AMD EPYC).", "Our DFT code, HSE06 single point with band energies (7 atoms, 121 k-points, bands at 3 k-points): 31 s on 16 vCPUs (AMD EPYC).", "Our DFT code, r²SCAN single point with band energies (7 atoms, 432 k-points, bands at 4 k-points): 5 s on 4 vCPUs (AMD EPYC).", "Our DFT code, r²SCAN DFPT Γ-point phonons, permittivity and Born charges with their ground state (7 atoms, 256 k-points, 256-point k-mesh for the density and further k-points of its own for the field's response): 15 s on 16 vCPUs (AMD EPYC).", "pydefect, finite-size charge corrections, 35 runs: 1 to 4 s each on 4 vCPUs (AMD EPYC), summing to 77 s.", "Its runs, timed or not, include those on the perfect crystal, and the semilocal search for the defect's structures."]}}